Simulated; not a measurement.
{"formula": "PbInVCl6", "space_group": "P312", "property": "orbital make-up of the electronic states", "method": {"name": "r²SCAN+U+rVV10 (U = 1 eV on V), with Löwdin's projections of the states", "program": "our DFT code", "known_error": "In our tests on eleven compounds of Cr to Ni, VASP's U, which acts on other orbitals than our DFT code's, gave the d states 1 to 9 points more of the valence edge, in one made the lowest empty state another band's, and moved the d states' centre up by up to 0.4 eV and the anion's p down by up to 0.6 in the five where those were compared, while another choice of orbitals often changes a share by 10 to 60% of itself."}, "notes": ["Our DFT code projects the states on free atoms' orbitals, made orthogonal by Löwdin's method, and our own script averages over energy, so counts and shares are approximate.", "A shell's centre is the mean energy of the middle 80% of its filled states, over all its element's atoms, and its marks are the means around their 10% and 90% points. Its count includes its share of the bonds, so a formally empty shell has one too.", "Energies are from the valence-band top, and states are counted down to −17 eV. A shell may have gaps between its marks, so its centre is a mean and needn't be a level. Weight in a distant band can pull a mark far out, and the centre too.", "The U lowers the filled states of the shell that it acts on and raises the empty ones, so these figures depend on its size.", "The shares of the highest filled and the lowest empty state are means over any states that are degenerate with them. Those within 0.3 eV can differ, since a flatter band nearby can outweigh that state.", "The rest of the states lies in shells that aren't named, such as most elements' outer s, or in no orbital, as between the atoms. Most metals' empty p shells aren't projected on, so their neighbours' counts and shares take in part of that weight.", "These states are calculated without spin–orbit coupling, which would split In 5p and Pb 6p.", "The remaining notes are on the crystal's structure and ground state.", "In our tests on five chlorides and bromides, the gap in r²SCAN with a U was up to 1.5 eV too narrow.", "r²SCAN+U+rVV10 can choose the wrong magnetic order, or give one to a crystal that really has none."], "caution": "The crystal's structure or ground state is in some doubt; see the notes after the results.", "values": {"filled_shells": {"Pb 6s": {"electrons_per_atom": 2.0, "centre_eV": -6.86, "lower_mark_eV": -8.4, "upper_mark_eV": -1.4}, "Pb 6p": {"electrons_per_atom": 1.2, "centre_eV": null, "lower_mark_eV": null, "upper_mark_eV": -2.4}, "In 5s": {"electrons_per_atom": 1.9, "centre_eV": -2.01, "lower_mark_eV": -5.0, "upper_mark_eV": -0.3}, "In 5p": {"electrons_per_atom": 0.7, "centre_eV": null, "lower_mark_eV": null, "upper_mark_eV": -2.2}, "V 3d": {"electrons_per_atom": 3.4, "centre_eV": -2.47, "lower_mark_eV": -5.3, "upper_mark_eV": -0.6}, "Cl 3p": {"electrons_per_atom": 5.4, "centre_eV": -3.05, "lower_mark_eV": -4.5, "upper_mark_eV": -1.7}}, "shares_within_0.3_eV_of_the_valence_band_top_percent": {"In 5s": 38, "Cl 3p": 37, "V 3d": 19, "Pb 6s": 1, "Pb 6p": 1, "In 5p": 1, "the rest": 3}, "shares_within_0.3_eV_of_the_conduction_band_bottom_percent": {"V 3d": 84, "Cl 3p": 13, "Pb 6p": 1, "Pb 6s": 1, "the rest": 1}, "shares_of_the_highest_filled_state_percent": {"In 5s": 41, "Cl 3p": 38, "V 3d": 19, "Pb 6p": 1, "the rest": 2}, "shares_of_the_lowest_empty_state_percent": {"V 3d": 88, "Cl 3p": 10, "In 5p": 1, "Pb 6p": 1, "the rest": 1}, "other_spins_edge_below_the_valence_band_top_eV": 0.2, "other_spins_edge_above_the_conduction_band_bottom_eV": 1.28, "top_and_bottom_have_opposite_spins": false}, "structure": {"cell": {"a": 6.981, "c": 6.308}, "sites": [["Pb", "1a", 0, 0, 0], ["In", "1d", "1/3", "2/3", 0.5], ["V", "1e", "2/3", "1/3", 0], ["Cl", "6l", 0.3839, 0.0572, 0.7774]], "relaxed_in": "r²SCAN+U+rVV10 (U = 1 eV on V)", "starting_structure": "a calculated one from the Alexandria database"}, "ground_state": {"method": "r²SCAN+U+rVV10", "program": "our DFT code", "energy_above_hull_meV_per_atom": 138, "magnetic_order": "ferromagnetic", "kind_of_order_is_decided_in_this_method": false}, "notes_on_the_results": {"notes": ["Part of Pb 6p lies far down, among the s bands, which pull its lower mark down to −15.3 eV, and can pull its centre too, which comes out at −5.43 eV, so neither is given as a value.", "Part of In 5p lies far down, among the s bands, which pull its lower mark down to −15.4 eV, and can pull its centre too, which comes out at −5.91 eV, so neither is given as a value.", "The remaining notes are on the crystal's structure and ground state.", "The magnetic order is undecided, since the lowest states are too close to rank with confidence.", "The gap depends on the order: in r²SCAN+U+rVV10 and on the same k-points, another state, with opposed spins and no net moment, has a gap that is 0.19 eV wider.", "The electrons with a U may settle in several states, and this is the lowest that a search found in this cell."]}, "run_times": {"this_property": ["Our DFT code, r²SCAN+U+rVV10 single point with density of states (9 atoms, 5×5×5 k-mesh, 9×9×9 k-mesh for the density of states, spin-polarised): 25 s on 16 vCPUs (AMD EPYC)."]}}